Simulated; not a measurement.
{"formula": "Mg14HfSb", "space_group": "Amm2", "property": "electric field gradients and quadrupole couplings", "method": {"name": "r²SCAN", "program": "dft", "known_error": "In our tests on 74 crystals, 83 quadrupole couplings of various elements lay typically 10% from the measured ones, and within 25% four times in five, though small ones can be far off."}, "notes": ["The gradients are for atoms at rest. Vzz is the tensor's principal value of largest size. A coupling is the size of eQVzz/h, for the isotope's tabulated quadrupole moment Q (Stone, IAEA, INDC(NDS)-0833, 2021). A site's number counts its element's sites in the structure's order.", "Spin–orbit coupling is left out, which can move the gradients at and beside Hf and Sb. In our tests it moved some heavy elements' by next to nothing, and Bi's in Bi₂Se₃ by over half."], "caution": "Some of these results are doubtful; see the notes after them.", "values": {"sites": {"Mg1": {"Vzz_1e21_V_per_m2": 0.29, "asymmetry": 0.08, "isotope": "25Mg", "quadrupole_coupling_size_MHz": 1.37, "highest_NQR_line_MHz": 0.412}, "Mg2": {"Vzz_1e21_V_per_m2": 0.43, "asymmetry": 0.17, "isotope": "25Mg", "quadrupole_coupling_size_MHz": 2.07, "highest_NQR_line_MHz": 0.617}, "Mg3": {"Vzz_1e21_V_per_m2": 0.43, "asymmetry": 0.44, "isotope": "25Mg", "quadrupole_coupling_size_MHz": 2.09, "highest_NQR_line_MHz": 0.604}, "Mg4": {"Vzz_1e21_V_per_m2": -0.59, "asymmetry": 0.14, "isotope": "25Mg", "quadrupole_coupling_size_MHz": 2.84, "highest_NQR_line_MHz": 0.85}, "Mg5": {"Vzz_1e21_V_per_m2": null}, "Mg6": {"Vzz_1e21_V_per_m2": -1.69, "asymmetry": 0.63, "isotope": "25Mg", "quadrupole_coupling_size_MHz": 8.15, "highest_NQR_line_MHz": 2.29}, "Mg7": {"Vzz_1e21_V_per_m2": -0.82, "asymmetry": 0.48, "isotope": "25Mg", "quadrupole_coupling_size_MHz": 3.94, "highest_NQR_line_MHz": 1.14}, "Hf": {"Vzz_1e21_V_per_m2": 9.45, "asymmetry": 0.24, "isotope": "177Hf", "quadrupole_coupling_size_MHz": 770, "highest_NQR_line_MHz": 164}, "Sb": {"Vzz_1e21_V_per_m2": -13.6, "asymmetry": 0.67, "Vzz_axis": "along b (towards a neighbouring Hf)", "isotope": "121Sb", "quadrupole_coupling_size_MHz": 178, "highest_NQR_line_MHz": 49.8}}}, "structure": {"cell": {"a": 10.394, "b": 6.184, "c": 11.082}, "sites": [["Mg", "2a", 0, 0, 0.0001], ["Mg", "2a", 0, 0, 0.5], ["Mg", "4c", 0.2491, 0, 0.1633], ["Mg", "4c", 0.2501, 0, 0.6604], ["Mg", "4d", 0, 0.2503, 0.75], ["Mg", "4e", 0.5, 0.2478, 0.7496], ["Mg", "8f", 0.2488, 0.2453, 0.4126], ["Hf", "2b", 0.5, 0, 0.5005], ["Sb", "2b", 0.5, 0, -0.0004]], "relaxed_in": "r²SCAN", "starting_structure": "a calculated one from the Alexandria database"}, "ground_state": {"method": "r²SCAN", "program": "dft", "energy_above_hull_meV_per_atom": 92, "magnetic_order": "none"}, "notes_on_the_results": {"notes": ["In 10²¹ V/m², Vzz comes out as +0.19 (asymmetry 0.00) at Mg5. That isn't given as a value, since it changes much with the k-points.", "By Löwdin's projections, Sb's p orbital along the axis of Vzz holds 1.44 electrons, and the two across it 1.47 each on average. These counts move charge from anions to cations, so they compare only between sites with like neighbours, and to about 0.03 electron. In our tests an imbalance of under 0.2 electron followed the gradient poorly.", "At Mg1, Mg2, Mg3, Mg4, Mg6, Mg7 and Hf, a coarser mesh of k-points may change the gradient by up to a quarter, or by 0.04 × 10²¹ V/m² where it is small.", "The remaining notes are on the crystal's structure and ground state.", "Learned potentials relaxed some other structures of this formula and put them higher, and DFT didn't calculate them, so one may still be lower."]}, "run_times": {"this_property": ["r²SCAN single point with electric field gradients, 2 runs (16 atoms): 22 s (256 k-points) and 49 s (576 k-points) on 16 vCPUs (Intel Xeon).", "r²SCAN single point (16 atoms, 847 k-points): 70 s on 16 vCPUs (Intel Xeon).", "Together these used 38 vCPU-minutes."]}}